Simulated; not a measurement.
{"material": "amorphous Al₈₄Nb₁₆ oxide", "family": "amorphous high-κ oxides", "design": {"base": "Al", "second": "Nb", "second_percent": 16, "third": null, "third_percent": 0, "fourth": null, "fourth_percent": 0, "nitrogen": 0}, "nominal_atomic_percent": {"Al": 31.58, "Nb": 6.02, "O": 62.41}, "method": "One cell of this glass, which learned potentials quenched from the melt and DFT then relaxed. One cell's values scatter about the glass's. Springs kept the hot anions from pairing. So fast a quench leaves more disorder than a real glass has, and the composition may really crystallise or unmix. VASP then calculated the cells in r²SCAN+rVV10 at one k-point, without spin. A cell counts as relaxed if no force is over 0.15 eV/Å. A learned potential proposes how the ions follow a strain or a field, and directions in which it slides are pinned. That can leave one cell's modulus a fifth too high. The moduli are Voigt's averages, an upper bound. Neighbours are counted within 1.32 times the cation's usual distance to its three nearest anions, and their means are over the cations. The mean bond length averages each kind of bond's median. The formation energy is from the elements' crystals and molecules, whose runs had their own cutoff and k-meshes, with no correction. The electrons' responses are plain r²SCAN's. The spectrum is of independent electrons on a finer mesh, with the empty bands raised by HSE06's shift. Tauc's line is fitted where α is 30,000 to 200,000 per cm, and no gap is given where it ends well below the cells' lowest transitions. The index is at 633 nm, from ε∞ in a finite field, with that spectrum's dispersion.", "check_against_measurements": {"summary": "Against measurements on dense films and bulk glasses of oxides and oxynitrides, this method's mean error, and its root-mean-square error in a change, were: density 1% low and 5% (45 cases); Young's modulus 18% low and 21% (29 cases); index 1% high and 3% (34 cases); dielectric constant κ 3% low and 37% (76 cases); Tauc gap 13% low and 23% (31 cases, and 1 with no value). Over amorphous materials of all sorts, they were 1% high and 2% for 50 bond lengths, and 1% high and 13% for 53 coordination numbers. No formation energy or thermal conductivity was compared.", "properties": {"density": {"bar": "met", "least_change_taken_as_resolved": "12%"}, "Young's modulus": {"bar": "missed, with an error in a change of 21% (23% among films), against a bar of 11% and 64% for predicting no change", "least_change_taken_as_resolved": "26%"}, "refractive index": {"bar": "missed, with an error in a change of 4.1% among films, against a bar of 3.5% and 19% for predicting no change", "least_change_taken_as_resolved": "7%"}, "dielectric constant κ": {"bar": "missed, with an error in a change of 37% (45% among films), against a bar of 15% and 90% for predicting no change", "least_change_taken_as_resolved": "57%"}, "Tauc gap": {"bar": "missed, with an error in a change of 23%, against a bar of 9% and 39% for predicting no change", "least_change_taken_as_resolved": "26%"}, "mean bond length": {"bar": "missed, with an error in a change of 2.7% among films, against a bar of 2% and 22% for predicting no change", "least_change_taken_as_resolved": "4%"}, "mean coordination number": {"bar": "missed, with an error in a change of 13% (15% among films), against a bar of 10% and 69% for predicting no change", "least_change_taken_as_resolved": "17%"}}}, "atoms_in_the_cell": {"Al": 32, "Nb": 6, "O": 63}, "density_g_per_cm3": 3.667, "youngs_modulus_gpa": 159.663, "mean_coordination": 4.842, "mean_bond_length_angstrom": 1.842, "formation_energy_ev_per_atom": -3.147, "static_dielectric_constant": 11.815, "refractive_index": 1.827, "tauc_gap_ev": 4.614, "bulk_modulus_gpa": 139.717, "shear_modulus_gpa": 60.962, "electronic_dielectric_constant": 3.25, "hse06_gap_between_levels_at_gamma_ev": 4.164, "failures": [], "structure_from_the_learned_potential": {"cubic_cell_side_angstrom": 10.325, "positions_angstrom": {"Al": [[4.049, 0.598, 3.18], [8.596, 6.1, 7.913], [6.569, 4.265, 9.174], [5.859, 6.614, 0.931], [6.432, 1.669, 7.618], [2.607, 1.5, 1.045], [8.827, 5.639, 5.037], [0.75, 2.695, 9.448], [4.182, 8.84, 10.141], [7.023, 10.126, 2.654], [1.406, 2.762, 6.294], [0.624, 3.6, 1.692], [3.526, 1.296, 8.764], [0.667, 7.352, 4.708], [5.789, 2.048, 4.711], [5.335, 5.561, 4.207], [9.121, 3.184, 7.372], [0.42, 0.176, 5.167], [1.029, 5.552, 7.414], [1.394, 9.256, 2.574], [3.505, 0.871, 6.012], [2.239, 8.894, 8.019], [9.489, 0.039, 8.146], [9.887, 1.069, 2.027], [6.777, 7.825, 4.3], [7.178, 9.099, 10.205], [8.715, 7.209, 2.091], [5.696, 1.617, 0.476], [3.65, 6.065, 9.299], [10.274, 8.855, 0.023], [9.615, 5.664, 10.268], [3.042, 3.481, 3.705]], "Nb": [[6.57, 8.918, 7.207], [3.631, 7.922, 5.299], [4.04, 4.272, 6.595], [2.541, 6.17, 2.111], [8.781, 2.346, 4.241], [7.488, 4.017, 2.044]], "O": [[9.902, 7.286, 0.689], [6.644, 3.236, 0.457], [3.2, 7.797, 9.075], [7.059, 9.075, 5.452], [4.859, 8.272, 6.757], [7.466, 1.961, 5.493], [4.561, 7.739, 1.135], [5.744, 8.966, 9.2], [0.14, 1.32, 3.768], [0.249, 4.164, 0.036], [3.165, 2.533, 7.171], [8.565, 4.853, 6.7], [0.778, 9.383, 8.885], [2.498, 2.387, 9.697], [2.291, 3.932, 5.272], [10.315, 9.711, 1.586], [9.481, 6.9, 3.781], [9.801, 9.981, 6.49], [8.054, 5.26, 9.355], [3.84, 5.018, 3.183], [6.74, 2.82, 3.24], [2.789, 5.403, 7.848], [3.21, 10.317, 7.593], [5.08, 7.464, 3.954], [2.329, 7.059, 4.093], [7.079, 6.182, 4.809], [3.904, 1.991, 4.292], [7.697, 7.542, 7.657], [5.747, 0.413, 3.619], [1.933, 7.894, 1.669], [1.025, 5.207, 2.449], [6.638, 0.133, 0.933], [5.289, 1.634, 9.064], [0.672, 3.776, 7.697], [9.281, 2.896, 2.094], [7.446, 0.22, 7.792], [3.374, 0.078, 10.19], [4.393, 1.671, 1.621], [4.236, 5.974, 5.716], [0.208, 6.133, 5.901], [10.239, 6.283, 8.592], [5.296, 4.169, 7.893], [2.519, 0.221, 2.403], [9.867, 1.773, 8.473], [7.586, 8.468, 2.892], [8.693, 5.433, 1.576], [9.913, 2.62, 5.836], [8.7, 4.23, 4.001], [6.218, 5.459, 2.329], [8.358, 0.803, 2.927], [0.666, 1.732, 0.773], [8.782, 9.525, 9.641], [5.273, 1.246, 6.325], [7.337, 7.538, 0.679], [7.492, 2.968, 8.152], [5.304, 3.869, 5.118], [2.829, 5.523, 0.413], [5.376, 5.657, 9.819], [0.744, 9.064, 4.199], [1.755, 1.118, 5.754], [2.073, 7.998, 6.489], [3.626, 9.768, 4.754], [2.161, 2.925, 2.29]]}}, "structure_relaxed_by_dft": {"cubic_cell_side_angstrom": 10.322, "positions_angstrom": {"Al": [[4.05, 0.6, 3.174], [8.6, 6.104, 7.903], [6.568, 4.272, 9.171], [5.853, 6.61, 0.944], [6.435, 1.67, 7.617], [2.606, 1.496, 1.041], [8.828, 5.641, 5.032], [0.75, 2.693, 9.437], [4.171, 8.834, 10.146], [7.023, 10.129, 2.657], [1.408, 2.76, 6.301], [0.631, 3.595, 1.686], [3.526, 1.296, 8.757], [0.671, 7.351, 4.716], [5.797, 2.041, 4.708], [5.338, 5.56, 4.195], [9.114, 3.188, 7.37], [0.424, 0.166, 5.17], [1.039, 5.553, 7.41], [1.397, 9.249, 2.569], [3.503, 0.872, 6.004], [2.233, 8.89, 8.012], [9.463, 0.035, 8.14], [9.884, 1.066, 2.028], [6.777, 7.829, 4.306], [7.172, 9.102, 10.213], [8.712, 7.21, 2.09], [5.705, 1.631, 0.476], [3.652, 6.06, 9.29], [10.272, 8.854, 0.02], [9.615, 5.664, 10.264], [3.043, 3.479, 3.702]], "Nb": [[6.559, 8.915, 7.219], [3.635, 7.917, 5.296], [4.047, 4.264, 6.585], [2.534, 6.17, 2.105], [8.785, 2.351, 4.246], [7.497, 4.01, 2.05]], "O": [[9.893, 7.285, 0.683], [6.648, 3.238, 0.451], [3.197, 7.794, 9.07], [7.049, 9.074, 5.462], [4.844, 8.263, 6.761], [7.47, 1.954, 5.499], [4.548, 7.733, 1.148], [5.735, 8.964, 9.21], [0.141, 1.318, 3.773], [0.243, 4.159, 0.033], [3.167, 2.528, 7.174], [8.565, 4.852, 6.694], [0.771, 9.377, 8.875], [2.498, 2.387, 9.691], [2.293, 3.924, 5.269], [10.31, 9.709, 1.588], [9.485, 6.898, 3.778], [9.787, 9.973, 6.484], [8.055, 5.263, 9.347], [3.835, 5.011, 3.179], [6.723, 2.816, 3.236], [2.796, 5.4, 7.837], [3.206, 10.313, 7.585], [5.079, 7.469, 3.948], [2.328, 7.05, 4.08], [7.078, 6.184, 4.808], [3.9, 1.987, 4.294], [7.7, 7.545, 7.66], [5.747, 0.417, 3.624], [1.927, 7.891, 1.653], [1.016, 5.201, 2.436], [6.647, 0.15, 0.937], [5.289, 1.624, 9.061], [0.679, 3.778, 7.698], [9.277, 2.891, 2.094], [7.452, 0.225, 7.79], [3.357, 0.073, 10.185], [4.393, 1.67, 1.617], [4.243, 5.971, 5.707], [0.217, 6.116, 5.895], [10.244, 6.273, 8.587], [5.294, 4.167, 7.895], [2.52, 0.22, 2.404], [9.863, 1.771, 8.465], [7.596, 8.475, 2.904], [8.678, 5.438, 1.57], [9.918, 2.631, 5.834], [8.683, 4.235, 3.988], [6.217, 5.46, 2.345], [8.356, 0.808, 2.937], [0.667, 1.736, 0.778], [8.774, 9.526, 9.647], [5.274, 1.247, 6.324], [7.323, 7.543, 0.698], [7.49, 2.974, 8.147], [5.308, 3.867, 5.109], [2.828, 5.517, 0.406], [5.377, 5.663, 9.82], [0.753, 9.059, 4.196], [1.75, 1.116, 5.759], [2.062, 7.986, 6.482], [3.629, 9.766, 4.753], [2.164, 2.921, 2.292]]}}, "run_times": ["melt and quench on the learned potential PET-MAD-S 1.6 (with VASP's single points, to correct its pressure), 6 runs (101 atoms): 6,741 to 7,530 s each on 4 vCPUs (AMD EPYC).", "r²SCAN+rVV10 relaxation in VASP, 6 runs (101 atoms): 221 to 521 s each on 16 vCPUs (AMD EPYC, Intel Xeon).", "r²SCAN response to a field in VASP, 4 runs (101 atoms): 921 to 1,797 s each on 16 vCPUs (AMD EPYC).", "r²SCAN+rVV10 force constants in VASP, 4 runs (101 atoms): 403 to 624 s each on 16 vCPUs (AMD EPYC, Intel Xeon).", "r²SCAN+rVV10 elastic constants in VASP, 6 runs (101 atoms): 590 to 994 s each on 16 vCPUs (AMD EPYC, Intel Xeon).", "HSE06 levels in VASP, 4 runs (101 atoms): 103 to 301 s each on 16 vCPUs (AMD EPYC, Intel Xeon).", "r²SCAN optical spectrum in VASP, 4 runs (101 atoms): 415 to 740 s each on 16 vCPUs (AMD EPYC, Intel Xeon)."]}